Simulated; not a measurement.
{"formula": "La2ScPt4Si3", "space_group": "P-4m2", "property": "Bader charges", "method": {"name": "r²SCAN, with Bader's analysis of the density", "program": "our DFT code", "known_error": "In our tests on over 100 crystals, our DFT code's and VASP's mean charges of an element differed by 0.01 e in the median, and by about 0.3 e at most, in perchlorates, where our DFT code's match a calculation with all the electrons."}, "notes": ["Sites are numbered by element in the order of the structure's list, and are given only where an element's atoms differ by 0.05 e or more.", "A Bader charge is not an oxidation state: in a salt it's usually smaller, and in an alloy it also counts how the atoms share the space.", "Our own script averages the atoms' charges, and gives any maximum of the density on a bond between two like atoms of a non-metal or metalloid to those atoms.", "Electrons between the atoms, as in an electride, count as an atom's unless the density has a maximum there.", "The values leave out spin–orbit coupling."], "values": {"mean_charges_e": {"La": 1.61, "Sc": 1.53, "Pt": -1.54, "Si": 0.48}, "charges_of_unlike_sites_e": {"Pt1": -1.25, "Pt2": -1.26, "Pt3": -1.83, "Si1": -0.05, "Si2": 0.74}, "mean_basin_volumes_Å3": {"La": 20.7, "Sc": 10.8, "Pt": 24.3, "Si": 14.2}}, "structure": {"cell": {"a": 4.314, "c": 10.329}, "sites": [["La", "2g", 0, 0.5, 0.2606], ["Sc", "1a", 0, 0, 0], ["Pt", "1c", 0.5, 0.5, 0.5], ["Pt", "1d", 0, 0, 0.5], ["Pt", "2g", 0, 0.5, 0.8558], ["Si", "1b", 0.5, 0.5, 0], ["Si", "2g", 0, 0.5, 0.6217]], "relaxed_in": "r²SCAN", "starting_structure": "a calculated one from the Alexandria database"}, "ground_state": {"method": "r²SCAN", "program": "our DFT code", "energy_above_hull_meV_per_atom": 66, "magnetic_order": "none"}, "run_times": {"this_property": ["Our DFT code, r²SCAN single point with Bader charges (10 atoms, 486 k-points): 54 s on 4 vCPUs (Intel Xeon)."]}}